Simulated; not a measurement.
{"title": "GaCl₃(g) → GaCl₂* + Cl*, at two top atoms that face each other across a trough (bare In and bare N) on InN(10-10)", "sort": "dissociative adsorption", "process": "epitaxy on InN from the vapour, or its doping, pretreatment or contamination", "equation": "GaCl₃(g) → GaCl₂* + Cl*", "surface": "InN(10-10): the unreconstructed m-plane. It is clean. The site is two top atoms that face each other across a trough (In and N), which are bare. In the equation, * marks a group on the surface.", "molecules": ["gallium trichloride"], "series": [{"series": "dissociative adsorption, as the crystal changes (reaction: GaCl₃(g) → GaCl₂* + Cl*; face: (10-10); cover of the other sites: none; site: two top atoms that face each other across a trough)", "what_changes": "the crystal", "here": "InN, at two top atoms that face each other across a trough (bare In and bare N)"}, {"series": "dissociative adsorption, as the reaction changes (crystal: InN; face: (10-10); cover of the other sites: none; at two top atoms that face each other across a trough (bare In and bare N))", "what_changes": "the reaction", "here": "GaCl₃(g) → GaCl₂* + Cl*"}, {"series": "dissociative adsorption, as the site changes (reaction: GaCl₃(g) → GaCl₂* + Cl*; crystal: InN; face: (10-10); cover of the other sites: none)", "what_changes": "the site", "here": "at two top atoms that face each other across a trough (bare In and bare N)"}], "method": {"slab": "The slab has 6 atomic layers, and was built at the bulk's r²SCAN+rVV10 lattice constants. Its lowest two layers are held, as is the underside's ending of H. The top's reconstruction and cover were chosen, and weren't tested against others. For this record DFT relaxed all but the 48 held atoms of the slab's 112 (In₄₈N₄₈H₁₆), in a periodic cell of 14.15 by 11.41 Å at 90° (1.61 nm²) that is 25 Å high.", "dft": "Plane-wave PAW DFT in our DFT code, with a cutoff of 510 eV (around which the plane waves fade out), a 2×2 mesh of k-points shifted from Γ by 0.5 and 0.5 of a step, Gaussian smearing of 0.02 eV and a dipole correction. Each gas is one molecule in a box, at the same cutoff. Structures were converged on r²SCAN+rVV10's own forces, to 0.03 eV/Å unless a doubt says otherwise, by our optimiser, in which a learned potential only chooses the next point. Each energy is then a single point with a search for lower electronic states, magnetic ones included. The values in HSE06-D3(BJ), rev-vdW-DF2 and RPBE are such single points on r²SCAN+rVV10's structures, and not those methods' own minima or saddles. RPBE has no dispersion term, so can put a state that dispersion binds, as it does a large adsorbed molecule, far too high. The values on a finer k-mesh are single points on the same structures. VASP 6.6.1 repeated r²SCAN+rVV10's single points, with its own PAW datasets and a cutoff of 600 eV.", "search": "Paths were searched with the potential PET-MAD (PET-MAD-S 1.6, learned from r²SCAN without spin), with D3(BJ) added. From 2 choices of reacting atoms it relaxed 98 poses with the bonds half made, tried to climb from 16 of them to saddles, and drove the bonds from 26 other starts, and found 19 paths, repeats included. The choices were of these sorts: GaCl₂ goes to the In atom and Cl to the N atom; GaCl₂ goes to the N atom and Cl to the In atom. One of the lowest paths was then tried in DFT. Each saddle has a negative curvature in DFT, and was followed down on both sides. A lower path, or another reaction altogether, may exist. Any barrier between the gas and the path's start wasn't searched for in DFT.", "zero_point_terms": "They are harmonic, from the vibrations of 12 atoms at and around the reacting bonds, with all the others held. Each is for r²SCAN+rVV10's own states, and needn't suit a method whose value is between others.", "warnings": "The optimiser's points go through the program's interface for dynamics, which can warn of a trajectory's energy whenever the search jumps to an unrelated structure. A real change of electronic state at a given structure shows against its single point, and is then listed as a doubt."}, "known_errors": ["This sort of step missed our check against measurements. Against 3 measured activation energies of hydrides' and HCl's sticking on Si(001) and Ge(001), with zero-point terms added and the lowest of our mechanisms for each, r²SCAN+rVV10 was off by 0.33 eV on average (98% of their mean size), and too low in each. On the same structures the error was 0.26 eV (77%) in HSE06-D3(BJ), 0.21 eV (62%) in rev-vdW-DF2, 0.19 eV (57%) in RPBE. An apparent activation energy of sticking is only a rough measure of the saddle's energy from the gas.", "In 94 random steps of this kind, a second search with two to four times the tries found a path more than 0.1 eV lower, or one with no barrier, in 6, where barriers averaged 1.0 eV. Six slower ones hadn't ended, and neither search can find a mechanism that wasn't among its routes.", "On our structures, mostly of non-metals, VASP's single points repeated 133 of r²SCAN+rVV10's barriers to 0.008 eV on average (1% of their mean size), and 159 reaction energies to 0.012 eV (1%). A finer k-mesh moved such values by under 0.01 eV on average (under 1%), and by 0.17 eV at most.", "Energies are electronic ones, extrapolated to no smearing, with no zero-point, thermal or entropy terms and no spin–orbit coupling. They hold for this slab and coverage, and the slab's size wasn't varied for this case."], "doubts": ["Some of these results are doubtful; see the notes after them."], "reacting_bonds": {"site_and_mechanism": "GaCl₂ goes to the In atom and Cl to the N atom", "bonds_to_break": ["Ga113–Cl114"]}, "outcome": "One saddle was found on the path.", "values": [{"quantity": "barrier"}, {"quantity": "saddle's energy from the gas"}, {"quantity": "reverse barrier"}, {"quantity": "adsorption energy", "definition": "The energy of the path's start less that of the reactants apart. It's negative where the gas binds, before it reacts. Only places near the reacting sites were searched.", "eV": {"r²SCAN+rVV10": -3.61, "HSE06-D3(BJ)": -3.8, "rev-vdW-DF2": -3.12, "RPBE": -2.13, "r²SCAN+rVV10 on a finer k-mesh": -3.61, "r²SCAN+rVV10 in VASP": -3.6}, "agreement": "The slab's 3 methods with dispersion agree on the sign, and span 0.68 eV, or 19% of r²SCAN+rVV10's value. RPBE, without dispersion, has the same sign as r²SCAN+rVV10.", "zero_point_term_to_add_eV": {"r²SCAN+rVV10": 0.03}}, {"quantity": "reaction energy", "definition": "The energy of the path's end less that of the reactants apart. It's negative where the step releases energy. The product is the minimum in which this path ends, and may not be the lowest.", "eV": {"HSE06-D3(BJ)": -1.24, "rev-vdW-DF2": -1.26, "RPBE": -0.21, "r²SCAN+rVV10 on a finer k-mesh": -1.13}, "zero_point_term_to_add_eV": {"r²SCAN+rVV10": 0.01}}, {"quantity": "reaction energy to the lowest product found", "definition": "The same equation's energy, to the lowest product of a separate search over sites and conformers, which was built by rule and relaxed by DFT. No path to that product was calculated. This case's series take this value. Its route or site, before it relaxed: GaCl₂ goes to the N atom and Cl to the In atom. In it In2 is bonded to N6, N23, N22 and Cl114; N14 is bonded to Ga113, In10, In18 and In19; Ga113 is bonded to N13, N14, Cl115 and Cl116; Cl114 is bonded to In3 and In2.", "eV": {"r²SCAN+rVV10": -3.72, "HSE06-D3(BJ)": -3.79, "rev-vdW-DF2": -3.21, "RPBE": -2.18, "r²SCAN+rVV10 on a finer k-mesh": -3.72, "r²SCAN+rVV10 in VASP": -3.71}, "agreement": "The slab's 3 methods with dispersion agree on the sign, and span 0.58 eV, or 16% of r²SCAN+rVV10's value. RPBE, without dispersion, has the same sign as r²SCAN+rVV10."}], "notes": ["HSE06-D3(BJ)'s values are less sure, since the program warned of the saddle and the path's end (gap may close)."], "states": {"about": "All of these are r²SCAN+rVV10's, unless a key names another method. An atom's number is its place in the cell, and a bonded neighbour is any atom within about 1.3 times the sum of the covalent radii, which at a saddle can be a mere contact. Energies count from the surface before the step, with any arriving gas far away. An imaginary wavenumber is from DFT's curvature along a direction that the optimiser's model gave, so its size is a lower limit. A slab's gap and edges are those of the whole thin slab at its k-points, surface states and underside included, so they aren't the material's own. Those points omit Γ, so they can overstate even the slab's gap, and serve only to compare states. Where a molecule has no bound empty level, its LUMO is a state of its box. The dipole is the whole cell's, and is positive where its positive end is on top.", "in_order": [{"state": "the surface before the step", "is": "a minimum", "bonded_neighbours_Å": {"In2": "N6 2.04, N23 2.12, N22 2.12", "N14": "In10 2.04, In18 2.11, In19 2.11"}, "bader_charges_e": {"In2": 1.42, "N14": -1.45}, "gap_eV": {"r²SCAN+rVV10": 1.18, "HSE06-D3(BJ)": 1.8}, "band_edges_from_the_vacuum_eV": {"r²SCAN+rVV10": {"highest_filled": -5.43, "lowest_empty": -4.24}, "HSE06-D3(BJ)": {"highest_filled": -5.75, "lowest_empty": -3.95}}, "dipole_e_Å": 0.51}, {"state": "the arriving gas", "is": "a molecule of GaCl₃", "lengths_Å": {"Ga113–Cl114": 2.1}, "bonded_neighbours_Å": {"Ga113": "Cl114 2.10, Cl115 2.10, Cl116 2.10", "Cl114": "Ga113 2.10"}, "bader_charges_e": {"Ga113": 1.61, "Cl114": -0.54}, "homo_lumo_gap_eV": {"r²SCAN+rVV10": 5.66, "HSE06-D3(BJ)": 6.6}}, {"state": "the path's start", "is": "a minimum", "energy_eV": -3.61, "lengths_Å": {"Ga113–In2": 3.11, "Cl114–N14": 4.66, "Ga113–Cl114": 2.34}, "bonded_neighbours_Å": {"In2": "N22 2.10, N23 2.11, N6 2.15, Cl114 2.65", "N14": "In10 2.06, In19 2.09, In18 2.10", "Ga113": "N6 1.87, Cl116 2.14, Cl115 2.28, Cl114 2.34", "Cl114": "Ga113 2.34, In2 2.65"}, "bader_charges_e": {"In2": 1.57, "N14": -1.47, "Ga113": 1.63, "Cl114": -0.62, "sum over the atoms from the gas": -0.2}, "gap_eV": {"r²SCAN+rVV10": 1.15, "HSE06-D3(BJ)": 1.78}, "dipole_e_Å": 0.1, "other_bonds_since_the_reactants": "In2–Cl114, N6–Ga113 and In10–Cl115 formed"}, {"state": "the saddle", "is": "a saddle", "energy_eV": -1.14, "lengths_Å": {"Ga113–In2": 3.3, "Cl114–N14": 1.93, "Ga113–Cl114": 4.86}, "angles_deg": {"Cl114–Ga113–In2": 33, "Ga113–Cl114–N14": 128}, "imaginary_wavenumber_per_cm": 306, "bonded_neighbours_Å": {"In2": "N22 2.09, N23 2.09, N6 2.18, Cl114 2.77", "N14": "Cl114 1.93, In10 2.17, In18 2.21, In19 2.21", "Ga113": "N6 1.81, Cl116 2.12, Cl115 2.22", "Cl114": "N14 1.93, In2 2.77"}, "bader_charges_e": {"In2": 1.51, "N14": -1.06, "Ga113": 1.54, "Cl114": -0.23, "sum over the atoms from the gas": 0.16}, "gap_eV": {"r²SCAN+rVV10": 0.39, "HSE06-D3(BJ)": 0.51}, "dipole_e_Å": 0.66, "other_bonds_since_the_reactants": "N6–Ga113 and In10–Cl115 formed"}, {"state": "the path's end", "is": "a minimum", "lengths_Å": {"Ga113–In2": 3.28, "Cl114–N14": 1.79, "Ga113–Cl114": 5.31}, "bonded_neighbours_Å": {"In2": "N22 2.10, N23 2.10, N6 2.18", "N14": "Cl114 1.79, In10 2.16, In19 2.22, In18 2.22", "Ga113": "N6 1.81, Cl116 2.12, Cl115 2.23", "Cl114": "N14 1.79"}, "bader_charges_e": {"In2": 1.42, "N14": -1.06, "Ga113": 1.53, "Cl114": -0.12, "sum over the atoms from the gas": 0.26}, "gap_eV": {"r²SCAN+rVV10": 0.63, "HSE06-D3(BJ)": 0.73}, "dipole_e_Å": 0.68, "other_bonds_since_the_reactants": "N6–Ga113 and In10–Cl115 formed"}]}, "structures": {"about": "Positions in Å of the reacting groups and the atoms that hold them, with the vacuum along +z. The slab is periodic in its plane, so two bonded atoms may be printed a cell apart. The minima and saddles are r²SCAN+rVV10's.", "the path's start": "In2 5.26 2.84 14.68; N6 5.35 4.99 14.75; In10 5.26 -2.74 14.71; N14 5.29 -0.69 14.83; In18 3.53 -0.06 13.87; In19 7.06 -0.06 13.89; N22 3.52 2.11 13.76; N23 7.05 2.12 13.82; Ga113 5.41 5.30 16.59; Cl114 4.42 3.25 17.16; Cl115 4.45 7.33 16.96; Cl116 7.16 5.35 17.81", "the saddle": "In2 5.31 2.74 14.65; N6 5.31 4.91 14.85; In10 5.31 -2.74 14.70; N14 5.31 -0.57 14.77; In18 3.42 -0.01 13.78; In19 7.20 -0.01 13.78; N22 3.50 2.14 13.76; N23 7.11 2.14 13.76; Ga113 5.37 5.40 16.58; Cl114 5.31 0.55 16.35; Cl115 5.34 7.55 17.15; Cl116 5.43 4.15 18.29", "the path's end": "In2 5.31 2.79 14.67; N6 5.31 4.96 14.85; In10 5.31 -2.80 14.67; N14 5.31 -0.63 14.74; In18 3.41 -0.01 13.77; In19 7.21 -0.01 13.77; N22 3.52 2.14 13.79; N23 7.10 2.14 13.79; Ga113 5.35 5.45 16.59; Cl114 5.31 0.15 16.35; Cl115 5.33 7.62 17.14; Cl116 5.40 4.24 18.32"}, "notes_on_the_results": {"doubts": ["In at least one state a carrier lies partly on the slab's held underside, so the energies may differ from a thick crystal's."]}, "run_times": ["relaxations with the learned potential PET-MAD and D3(BJ) (112 atoms): 45 s on 8 vCPUs (AMD EPYC).", "search for the step's paths with the learned potential PET-MAD and D3(BJ) (116 atoms): 4,236 s on 16 vCPUs (AMD EPYC).", "r²SCAN+rVV10 relaxation in our DFT code, with the learned potential PET-MAD choosing the steps, 6 runs (112 to 116 atoms): 50 to 280 s each on 16 vCPUs (AMD EPYC, Intel Xeon).", "r²SCAN+rVV10 single point in our DFT code, with a search for lower electronic states, 9 runs (112 to 116 atoms): 121 to 863 s each on 16 vCPUs (AMD EPYC, Intel Xeon).", "r²SCAN+rVV10 relaxation of a molecule in our DFT code, with the learned potential PET-MAD choosing the steps (4 atoms): 15 s on 8 vCPUs (AMD EPYC).", "r²SCAN+rVV10 single point of a molecule in our DFT code, with a search for lower electronic states, 2 runs (4 atoms): 17 to 55 s each on 8 vCPUs (AMD EPYC, Intel Xeon).", "r²SCAN+rVV10 search for saddles and their ends in our DFT code, with the learned potential PET-MAD choosing the steps (116 atoms): 1,013 s on 16 vCPUs (Intel Xeon).", "search for the lowest product with the learned potential PET-MAD and D3(BJ) (116 atoms): 233 s on 16 vCPUs (Intel Xeon).", "rev-vdW-DF2 single point in our DFT code, with a search for lower electronic states, 2 runs (112 to 116 atoms): 107 to 147 s each on 16 vCPUs (AMD EPYC).", "RPBE single point in our DFT code, with a search for lower electronic states, 2 runs (112 to 116 atoms): 62 to 129 s each on 16 vCPUs (AMD EPYC).", "HSE06-D3(BJ) single point in our DFT code, with a search for lower electronic states (116 atoms): 39 s on one H100.", "r²SCAN+rVV10 single point in our DFT code, with a search for lower electronic states, 2 runs (112 to 116 atoms): 461 to 653 s each on 32 vCPUs (Intel Xeon).", "rev-vdW-DF2 single point of a molecule in our DFT code, with a search for lower electronic states (4 atoms): 13 s on 8 vCPUs (AMD EPYC).", "RPBE single point of a molecule in our DFT code, with a search for lower electronic states (4 atoms): 8 s on 8 vCPUs (AMD EPYC).", "HSE06-D3(BJ) single point of a molecule in our DFT code, with a search for lower electronic states (4 atoms): 15 s on 8 vCPUs (AMD EPYC).", "HSE06-D3(BJ) single point in our DFT code, with a search for lower electronic states (112 atoms): 29 s on one H200.", "rev-vdW-DF2 single points on 3 structures in our DFT code, with a search for lower electronic states (116 atoms): 1,667 s on 16 vCPUs (Intel Xeon).", "RPBE single points on 3 structures in our DFT code, with a search for lower electronic states (116 atoms): 800 s on 16 vCPUs (Intel Xeon).", "HSE06-D3(BJ) single points on 3 structures in our DFT code, with a search for lower electronic states (116 atoms): 246 s on one H100.", "r²SCAN+rVV10 single points on 3 structures in our DFT code, with a search for lower electronic states (116 atoms): 1,036 s on 32 vCPUs (AMD EPYC).", "r²SCAN+rVV10 force constants by finite differences in our DFT code, 4 runs (112 to 116 atoms): 1,369 to 2,115 s each on 16 vCPUs (AMD EPYC, Intel Xeon).", "r²SCAN+rVV10 force constants by finite differences in our DFT code (4 atoms): 50 s on 8 vCPUs (AMD EPYC)."]}